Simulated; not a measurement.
{"formula": "TlAlMo2O8", "space_group": "P-3m1", "property": "Seebeck coefficient against doping and temperature", "of": {"carriers": "holes"}, "method": {"name": "Boltzmann equation at a constant relaxation time, on HSE06's bands with spin–orbit coupling", "program": "The DFT code and BoltzTraP2 26.3.1", "known_error": "In our only tests with gaps over 1 eV in r²SCAN, on three oxides and TiCoSb, whose gaps reach 2.2 eV, it fell short of all 14 measured coefficients, typically by a third. Our tests had bands that were fitted to HSE06's levels at fewer k-points."}, "notes": ["Each mass is that of one parabolic band with as many holes and the same conductivity or Seebeck coefficient.", "The values without an axis are for grains of all orientations side by side.", "While one sign of carrier conducts, the coefficient depends on how the relaxation time changes with energy, and not on its length. The second set of values has scattering in proportion to the density of states, which in doped crystals missed measurements by more, nearly always falling short, and sometimes had the wrong sign.", "The highest power factor is sought among the dopings of 10¹⁷ to 10²¹ per cm³ that give the coefficient the carriers' own sign, and leave the Fermi level within 0.5 eV of the gap.", "Doping only moves the Fermi level in the static crystal's bands, which is crude at 10²¹ per cm³. Phonon drag and polarons are left out, and whether the crystal can be so doped or so heated isn't calculated.", "The remaining notes are on the crystal's structure and ground state.", "In a wide-gap oxide of Ti, V, Nb, Ta, Mo or W, the gap in r²SCAN is typically 0 to 15% below the measured edge of absorption, by our tests."], "structure": {"cell": {"a": 5.566, "c": 7.362}, "sites": [["Tl", "1a", 0, 0, 0], ["Al", "1b", 0, 0, 0.5], ["Mo", "2d", "1/3", "2/3", 0.2738], ["O", "2d", "1/3", "2/3", 0.0397], ["O", "6i", 0.1582, 0.8418, 0.3491]], "relaxed_in": "r²SCAN", "starting_structure": "a calculated one from the Materials Project"}, "values": {"net_doping_per_cm3": [1e+18, 1e+19, 1e+20, 1e+21], "seebeck_coefficient_microvolt_per_K": {"300 K": [694, 496, 302, 129], "600 K": [773, 575, 377, 183], "900 K": [816, 618, 420, 224]}, "seebeck_coefficient_with_scattering_by_density_of_states_microvolt_per_K": {"300 K": [620, 422, 229, 80], "600 K": [723, 525, 328, 144], "900 K": [776, 578, 380, 188]}, "seebeck_coefficient_by_axis_microvolt_per_K": {"a": {"300 K": [645, 446, 250, 71], "600 K": [785, 587, 392, null], "900 K": [null, null, null, null]}, "c": {"300 K": [709, 511, 317, 140], "600 K": [771, 572, 374, 174], "900 K": [794, 596, 397, 196]}}, "conductivity_over_relaxation_time_1e18_per_ohm_m_s": {"300 K": [0.011, 0.1, 1.0, 8.6], "600 K": [0.0072, 0.072, 0.71, 6.4], "900 K": [0.0055, 0.055, 0.55, 5.0]}, "conductivity_over_relaxation_time_by_axis_1e18_per_ohm_m_s": {"a": {"300 K": [0.0038, 0.038, 0.35, 2.0], "600 K": [0.002, 0.02, 0.2, null], "900 K": [null, null, null, null]}, "c": {"300 K": [0.024, 0.24, 2.4, 22], "600 K": [0.018, 0.18, 1.7, 16], "900 K": [0.013, 0.13, 1.3, 11]}}, "fermi_level_below_the_valence_band_top_eV": {"300 K": [-0.14, -0.08, -0.02, 0.06], "600 K": [-0.35, -0.23, -0.11, 0.02], "900 K": [-0.58, -0.41, -0.23, -0.04]}, "conductivity_mass_in_electron_masses": {"300 K": [2.7, 2.7, 2.8, 3.3], "600 K": [3.9, 3.9, 4.0, 4.4], "900 K": [5.1, 5.1, 5.2, 5.6]}, "seebeck_mass_in_electron_masses": {"300 K": [4.7, 4.7, 4.8, 5.0], "600 K": [4.4, 4.4, 4.4, 4.1], "900 K": [4.1, 4.1, 4.0, 3.9]}, "highest_power_factor_over_relaxation_time_1e10_W_per_m_K2_s": {"300 K": 15, "600 K": 21, "900 K": null}, "doping_at_that_power_factor_per_cm3": {"300 K": 7e+20, "600 K": 1e+21, "900 K": null}, "seebeck_coefficient_at_that_power_factor_microvolt_per_K": {"300 K": 159, "600 K": 186, "900 K": null}, "gap_of_these_bands_eV": 5.19}, "ground_state": {"method": "r²SCAN", "program": "dft", "energy_above_hull_meV_per_atom": 0, "magnetic_order": "none"}, "notes_on_the_results": {"notes": ["HSE06's levels were calculated at every k-point. A rough fit to them, from r²SCAN's bands, served only to choose the first of those k-points.", "The bands have a gap of 5.19 eV, against a gap of 4.30 eV in r²SCAN with spin–orbit coupling.", "Within 0.3 eV of their top, the valence bands have maxima at H (2 valleys), at A (one valley, 0.07 eV lower), at A (one valley, 0.17 eV lower) and at M (3 valleys, 0.24 eV lower). Valleys with a barrier of under 15 meV between them count as one. Where two bands cross, the interpolation can make the crossing look like a valley.", "The sums count the calculated bands' states within 1.2 eV of the band edges, with BoltzTraP2's limit on the Fermi function's argument (fd._FD_XMAX) set to 60. For the second set, our script finds the mean squared velocity at each energy in bins of 0.005 meV, on up to eight randomly shifted k-meshes.", "BoltzTraP2 interpolated the bands from 83 k-points that symmetry leaves distinct, and misses further points near the edges by about 4 meV. As a check, the sums were repeated with those further points in the interpolation, with other random shifts. That changes the given tables of Seebeck coefficients and conductivities by 8% or less, with a coefficient's size taken as at least 86 μV/K and at most 500. Any that it changes by over 10%, or doesn't give, is null, as is an axis's coefficient wherever its conductivity is. So is any mass or power factor that rests on one, or itself changes by over 10%, or whose best doping isn't settled."]}, "run_times": {"this_property": ["r²SCAN+SOC single point with band energies, 3 runs (12 atoms, 48 k-points): from 8 s (bands at 31 k-points) to 13 s (bands at 63 k-points) on 16 vCPUs (AMD EPYC), summing to 30 s.", "r²SCAN+SOC single point with band energies (12 atoms, 48 k-points, bands at 6 k-points): 18 s on 4 vCPUs (Intel Xeon).", "Gaussian-process model of a hybrid's correction to the bands, 5 runs: 2 to 4 s each on 4 vCPUs (AMD EPYC), summing to 12 s.", "HSE06+SOC single point with band energies, 4 runs (12 atoms, 18 k-points, light settings): from 84 s (bands at 20 k-points) to 96 s (bands at 26 k-points) on 16 vCPUs (AMD EPYC), summing to 6.0 min.", "HSE06+SOC single point with band energies (12 atoms, 18 k-points, bands at 134 k-points, light settings): 7.9 min on 16 vCPUs (Intel Xeon).", "BoltzTraP2, band interpolation and Boltzmann transport, 2 runs (12 atoms, 12 bands): 23 s (119 irreducible k-points) and 29 s (83 irreducible k-points) on 4 vCPUs (AMD EPYC).", "BoltzTraP2, band interpolation and search for valleys (12 atoms, 12 bands, 83 irreducible k-points): 3 s on 4 vCPUs (AMD EPYC).", "Together these used 3.9 vCPU-hours."]}}